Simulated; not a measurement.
{"fragment": "Al(N(CH3)3)", "formula": "AlC3H9N", "face": "Al₃Ti(110)", "about": "Part of a network of reactions for the thermal atomic layer deposition of Al3Ti on itself. The slab was cut from the crystal at rev-vdW-DF2's lattice (a = 3.833, c = 8.610 Å), and is 8.1 Å thick, with its lowest 57% of atoms held and Al outermost. In rev-vdW-DF2 it had the lowest surface energy of 23 endings of 9 low-index faces that aren't polar, each in its smallest cell, at chemical potentials midway between those of the film's equilibria with its two neighbouring solids. In rev-vdW-DF2's tests of this slab with Cl, CO and an adatom, a finer k-mesh than the energies' moved an energy of adsorption by up to 0.03 eV (1.9%), a wider cell (where the site was the same) by 0.007 eV (0.5%), and more held layers by 0.07 eV (4.5%), where the percentages are of those energies' mean size.", "method": "Plane-wave PAW DFT. rev-vdW-DF2 made the structures and vibrations, from starts that learned potentials proposed, and r²SCAN+rVV10, optB88-vdW and RPBE are single points on those structures. optB88-vdW is close kin to rev-vdW-DF2, so their agreement shows little, and RPBE has no dispersion, so it binds large fragments too weakly. A star marks what is adsorbed. Each fragment is alone in its cell on a clean face, where a film that grows is crowded and rough. Energies are electronic, with no zero-point energy unless they say so. The slab is Al66Ti18, with its lowest 48 atoms held, in a cell of 1.40 nm² by 25 Å, with a dipole correction. Its k-mesh is 2×2 shifted for structures and 3×3 shifted for energies, which are extrapolated from a Gaussian smearing of 0.2 eV. Each energy had a search for lower electronic states. rev-vdW-DF2's also tested for a magnet, and the other methods have spin only where it found one. Free molecules and solids were relaxed in rev-vdW-DF2 too, in cells and meshes of their own, and each method has one cutoff for them and the slab. Atoms count as bonded within 1.22 times the sum of their covalent radii plus 0.1 Å, and hollows of different stacking aren't told apart. Wavenumbers are with the slab held still, so by the reduced mass the stretch of a bond to one of its atoms is too low, by up to about half where that atom is much the lighter.", "search": "The learned potential PET-MAD relaxed 112 starts, which were made by docking it at random sites. It then tried 96 changes to the lowest. Another learned potential relaxed 144 more starts. DFT relaxed 5 of the proposed structures.", "known_errors": ["Against 9 binding energies of H, O and small molecules on Ru, Rh and Ir, derived from measurements, the mean absolute error was 0.33 eV (29% of the mean size) in rev-vdW-DF2, 0.49 (43%) in r²SCAN+rVV10, 0.33 (29%) in optB88-vdW and 0.29 (25%) in RPBE. In rev-vdW-DF2, all of them were too strong. RPBE's error is mostly that of NH₃ and two alkanes, which it binds too weakly or not at all. In rev-vdW-DF2, 7 differences between them of over 0.2 eV (0.61 on average) were 25% off, and 100% had the right sign. So rev-vdW-DF2 missed our pass mark (0.2 eV and 25%, with differences under 50% off and 85% right in sign). Trends between faces are barely tested. No measured case had a halogen, a precursor or a large ligand, or was on Mo or a compound.", "In all 26 whole reactions that were checked against tabulated enthalpies (of metal halides, carbonyls and RuO₄), all four methods put the way from the gaseous precursor to the film too far uphill, by a mean 1.6 to 1.9 eV a molecule (47% to 57% of the mean size). Their spread doesn't show this error, and how it's shared among the steps is unknown.", "A random 75 early fragments were searched again, about three times as hard and from another seed. In rev-vdW-DF2 that found a state over 0.1 eV lower (3% of a mean formation energy) in 6 of them, by at most 0.8 eV. The larger ones among them had had about 50 to 65 starts on PET-MAD, where later ones have 112."], "formation_energy_eV": {"reaction": "Al(solid) + 3 CH4(g) + NH3(g) → Al(N(CH3)3)* + 3 H2(g)", "rev-vdW-DF2": 1.77, "r²SCAN+rVV10": 1.93, "optB88-vdW": 1.7, "RPBE": 2.94, "range": "1.24 eV, 59% of their mean size (0.23 eV without RPBE)", "signs": "agree"}, "in_rev-vdW-DF2": {"bonded": "Al to 5 Al", "bonds_to_the_slab_Å": {"Al1–Al(s)": [2.51, 2.75, 2.75, 2.77, 2.77]}, "own_bonds_Å": {"Al1–N6": 2.11, "C2–N6": 1.49, "N6–C7": 1.48, "N6–C11": 1.48}, "bader_charge_e": 0.2, "bader_charges_e": {"Al1": 0.28, "C2": 0.28, "N6": -1.14, "C7": 0.28, "C11": 0.28}, "work_function_eV": {"clean": 4.3, "with_it": 3.07}, "largest_move_of_a_slab_atom_Å": 0.38, "wavenumbers_cm-1": "43 51 62 92 123 175 217 243 251 293 298 350 411 413 480 790 979 980 1035 1077 1078 1207 1226 1228 1387 1388 1420 1427 1428 1430 1447 1448 1459 2920 2921 2926 3005 3007 3008 3029 3036 3036", "poses_and_their_eV_above_it_on_the_structures_mesh": [["Al to 5 Al", 0.0], ["Al to 4 Al and 1 Ti", 0.21]], "structure_Å": "Al1 0.00 0.00 1.03; C2 1.50 0.02 3.56; H3 2.01 -0.86 3.15; H4 1.56 0.02 4.66; H5 1.98 0.92 3.15; N6 0.07 0.00 3.14; C7 -0.62 1.20 3.66; H8 -0.57 1.20 4.77; H9 -0.14 2.10 3.27; H10 -1.67 1.19 3.34; C11 -0.58 -1.23 3.66; H12 -0.54 -1.23 4.76; H13 -1.63 -1.24 3.34; H14 -0.08 -2.11 3.26; Al(s) 0.04 0.00 -1.48; Al(s) 1.37 -2.19 0.04; Al(s) -1.31 2.20 0.03; Al(s) -1.31 -2.20 0.03; Al(s) 1.37 2.19 0.04"}, "run_times": ["a search for a fragment's poses with the learned potential PET-MAD (98 atoms): 598 s on 16 vCPUs (AMD EPYC).", "relaxations with a learned potential, and not DFT (98 atoms): 21 s on one shared H100.", "rev-vdW-DF2 relaxation of a slab, 6 runs (84 to 98 atoms): 22 to 402 s each on 16 vCPUs (AMD EPYC, Intel Xeon).", "rev-vdW-DF2 single point on a slab, with a search for lower electronic states, 3 runs (84 to 98 atoms): 16 to 269 s each on 16 vCPUs (AMD EPYC).", "r²SCAN+rVV10 single point on a slab, with a search for lower electronic states, 2 runs (84 to 98 atoms): 87 to 388 s each on 16 vCPUs (AMD EPYC, Intel Xeon).", "optB88-vdW single point on a slab, with a search for lower electronic states, 2 runs (84 to 98 atoms): 23 to 136 s each on 16 vCPUs (AMD EPYC, Intel Xeon).", "RPBE single point on a slab, with a search for lower electronic states, 2 runs (84 to 98 atoms): 21 to 38 s each on 16 vCPUs (AMD EPYC).", "rev-vdW-DF2 force constants of an adsorbate by finite differences in the DFT code, 3 runs (98 atoms): 301 to 533 s each on 16 vCPUs (AMD EPYC, Intel Xeon)."]}